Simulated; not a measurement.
{"formula": "Ba3ThSe5S2", "space_group": "Imm2", "property": "point defect", "of": {"defect": "N on S's site"}, "method": {"name": "r²SCAN+rVV10 supercell at one k-point, searched from several starting structures in PBEsol, corrected for its size, and set against HSE06's band edges", "program": "VASP 6.6.1, with our DFT code for the band edges and the permittivity, and pydefect 0.10.1 for the correction", "known_error": "Twenty-four acceptors' levels were 0.26 eV from measured ones on average, and mostly too deep; formation energies were 0.5 eV off for Schottky and Frenkel pairs, nearly all in halides, and a like calculation of neutral oxygen vacancies was 0.8 eV off."}, "notes": ["Charges from +1 to −1 were calculated, in a supercell of 55 atoms whose images lie 11.7 Å apart. There, at one mean-value k-point, away from Γ, VASP relaxed ten defect structures with PBEsol, and then, with r²SCAN+rVV10, the best at each charge that the defect held. A relaxation stops, often at its first step in the second functional, once it is predicted to gain under 4 meV more in the first or 8 meV in the second, and that gain is counted. One that runs out of steps may have up to 50 meV left. The size correction (after Kumagai and Oba) uses a static permittivity of 10.3 to 13.3 by axis.", "N₂ is taken as no richer than at 1000 K and 1 bar, and all else is at 0 K.", "The remaining notes are on the crystal's structure and ground state.", "The gap in r²SCAN+rVV10 is typically 20 to 30% too narrow, by our tests."], "caution": "Some of these results are doubtful; see the notes after them.", "structure": {"cell": {"a": 5.818, "b": 12.45, "c": 9.342}, "sites": [["Ba", "2a", 0, 0, 0], ["Ba", "4d", 0, 0.2625, 0.2986], ["Th", "2b", 0, 0.5, 0.92], ["Se", "2a", 0, 0, 0.3603], ["Se", "4d", 0, 0.2652, 0.9537], ["Se", "4d", 0, 0.4046, 0.6177], ["S", "4c", 0.3196, 0, 0.7088]], "relaxed_in": "r²SCAN+rVV10", "starting_structure": "a calculated one, made by putting other elements into a structure from the Materials Project or the Crystallography Open Database and relaxing it with the learned potential PET-OMat"}, "values": {"host_band_gap_eV": 2.48, "stable_charges": [1, 0, -1], "transition_levels": [{"charges": "+1/0", "above_valence_band_eV": 0.14, "below_conduction_band_eV": 2.34}, {"charges": "0/-1", "above_valence_band_eV": 1.1, "below_conduction_band_eV": 1.38}], "formation_energy_with_fermi_level_at_valence_band_top_eV": {"+1": 3.06, "0": 3.2, "-1": 4.3}, "formation_energy_with_fermi_level_in_mid_gap_eV": 3.06, "growth_for_these_energies": {"favours_the_defect": "most", "chemical_potentials_from_elements_at_0_K_eV": {"N": -1.03, "S": -0.47}, "in_equilibrium_with": ["the phases into which the crystal would decompose, in its place", "N₂ gas at 1000 K and 1 bar", "solid BaSe from the Materials Project", "solid BaSe₃ from the Materials Project", "solid BaTh₂S₅ from the Materials Project", "solid Ba₃ThSe₇ from the Materials Project"]}, "unpaired_electrons": {"+1": 0, "0": 1, "-1": 0}, "capture_of_a_carrier": {"charge_before": 0, "captures": "electron", "zero_phonon_line_eV": 1.38, "relaxation_energy_eV": 0.79, "mean_phonon_energy_meV": 31, "huang_rhys_factor": 25.9, "classical_barrier_to_nonradiative_capture_eV": 0.11, "emission_peak_if_radiative_eV": 0.59, "emission_width_at_300_K_eV": 0.5}}, "ground_state": {"method": "r²SCAN+rVV10", "program": "our DFT code", "energy_above_hull_meV_per_atom": 33, "magnetic_order": "none"}, "notes_on_the_results": {"notes": ["Aligned by the mean electrostatic potential, HSE06's valence-band top lies 0.29 eV below r²SCAN+rVV10's, and its conduction-band bottom 0.39 eV above r²SCAN+rVV10's, whose gap is 1.80 eV with the supercell's settings. These values leave out spin–orbit coupling, which narrows the ground state's gap by 0.05 eV. Unless it is said below, a deep level stays put while those edges move, so its depth changes by that edge's shift.", "At a charge of −1, it has 1 S at 1.76 Å, where S had 1 S at 2.10 Å, and lies 0.5 Å off the site. At a charge of 0, with one unpaired electron and 65% of the atoms' spin on one N, it has 1 S at 1.67 Å, where S had 1 S at 2.10 Å, and lies 0.6 Å off the site. At a charge of +1, it has 1 S at 1.76 Å and 1 Se at 2.07 Å, where S had 1 S at 2.10 Å, and lies 1.6 Å off the site.", "These energies put the crystal 33 meV per atom above its competing phases of other formulas, so it is taken as level with them, which narrows the chemical potentials' range or fixes them.", "At a charge of 0 the defect can capture an electron from the conduction-band bottom, which frees 1.38 eV. The atoms then move, by 5.5 amu^½ Å in mass-weighted distance, and give 0.79 eV to phonons, so the emission peaks at 0.59 eV. Of that relaxation, 0.16 eV is the correction for the cell's size, mostly for the ions' polarisation beyond it. The motion and its forces are only those within the cell. By the forces that set off that motion, the phonons' mean energy is 31 meV, and so the Huang–Rhys factor is 26. That makes the band 0.37 eV wide at half its height in the cold, and 0.50 eV at 300 K. The two states' parabolas cross 0.11 eV up, which is the classical barrier to capture without light. Any error in HSE06's gap passes into these energies. Stiff modes rule the phonons' mean energy, so the Huang–Rhys factor is a lower bound. The electron is taken from its band's edge, though by this method it first traps itself in this crystal, by 0.76 eV, which would lower the zero-phonon line by as much. In our tests in GaN, this method's emission peaks were 0.15 to 0.9 eV too low.", "The level (+1/0) lies inside r²SCAN's own valence band, and would leave the gap if it moved with that edge to HSE06's. Only the nearest neighbours are listed, so longer bonds may be left out. HSE06 often makes so wide a gap too narrow, by a few tenths of an eV or, in the widest, by over 2 eV, so levels may lie further from one edge or both than is given, and one just inside the true gap may be missed. The edges' error also passes into the formation energies of charged states, and of those with a shallow or localised carrier."]}, "run_times": {"this_property": ["Our DFT code, r²SCAN single point, 2 runs (11 atoms): 14 s (32 k-points) and 29 s (135 k-points) on 4 vCPUs (Intel Xeon).", "Our DFT code, r²SCAN single point with band energies, 4 runs (11 atoms): from 14 s (32 k-points, bands at 17 k-points) to 38 s (32 k-points, bands at 57 k-points) on 4 vCPUs, summing to 93 s.", "Our DFT code, HSE06 single point with band energies (11 atoms, 32 k-points, bands at 2 k-points): 1.9 min on 16 vCPUs (Intel Xeon).", "Our DFT code, r²SCAN DFPT Γ-point phonons, permittivity and Born charges with their ground state (11 atoms, 45 k-points, further k-points of its own for the field's response): 35 s on 16 vCPUs (AMD EPYC).", "pydefect, finite-size charge corrections, 11 runs: 1 to 2 s each on 4 vCPUs, summing to 20 s.", "Its runs, timed or not, include those on the perfect crystal, and any on an element, but not those behind its hull of competing phases."]}}